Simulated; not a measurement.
{"formula": "Hf15Zr", "space_group": "P-6m2", "property": "relaxed structure and formation energy", "method": {"name": "r²SCAN", "program": "dft", "known_error": "On alloys and other crystals with few anions or none in our tests, it missed measured formation enthalpies by 0.05 eV per atom and volumes by 1.5% on average. Its competing phases and elements may have used any of our builds. Put on one zero, their energies agreed within 0.13 meV per atom in nine of ten, but about one magnetic run in fifty ended in another state."}, "notes": ["A learned potential took the relaxation's first steps, and DFT finished it. No distortion of lower symmetry was looked for, except any that an order of spins or orbitals brings, so the crystal may be unstable against one.", "The values with spin–orbit coupling rest on a further run, with no atom moved. All the others leave it out.", "The hull is built from a list of measured and predicted phases of these elements, in the same method. Most of those were relaxed by a learned potential and then loosely by DFT, which in a few left the potential's cell as it was.", "In our tests the cohesive energies of 22 transition metals missed by 0.4 eV per atom on average, and a compound carries its elements' errors in proportion.", "The states at the Fermi level are averaged over about 0.1 eV.", "A label such as Hf1 counts that element's sites, in the structure's order.", "The formation energy is relative to hcp Hf and ω-Zr (lower in r²SCAN than its usual form).", "Our list of phases has no other structure of this formula, so none was compared."], "values": {"formation_energy_eV_per_atom": 0.002, "energy_above_hull_meV_per_atom": 4, "cohesive_energy_eV_per_atom": 6.32, "band_gap_eV": 0.0, "states_at_fermi_level_per_eV_per_atom": 0.62, "unenhanced_sommerfeld_coefficient_mJ_per_K2_per_mol_of_atoms": 1.46, "density_g_per_cm3": 12.81, "volume_Å3_per_atom": 22.44, "magnetic_order": "none", "formation_energy_with_spin_orbit_eV_per_atom": 0.001, "band_gap_with_spin_orbit_eV": 0.0, "states_at_fermi_level_with_spin_orbit_per_eV_per_atom": 0.65, "dimensions_of_bonding": 3, "is_polar": false, "nearest_neighbours_Å": {"Hf–Hf": 3.12, "Hf–Zr": 3.14}, "neighbours": {"Hf1": "12 Hf (6 at 3.13 and 6 at 3.20 Å) [anticuboctahedron]", "Hf2": "12 Hf (6 at 3.13 and 6 at 3.20 Å) [anticuboctahedron]", "Hf3": "12 Hf at 3.12 to 3.21 Å [anticuboctahedron]", "Hf4": "10 Hf (2 at 3.13, 4 at 3.14 and 4 at 3.20 Å) and 2 Zr at 3.20 Å [anticuboctahedron]", "Hf5": "11 Hf at 3.12 to 3.21 Å and 1 Zr at 3.14 Å [anticuboctahedron]", "Zr": "12 Hf (6 at 3.14 and 6 at 3.20 Å) [anticuboctahedron]"}, "lowest_mixture_of_other_formulas": [{"formula": "Hf", "share_of_atoms": 0.906}, {"formula": "HfZr2", "space_group": "P6/mmm", "share_of_atoms": 0.094, "formation_energy_eV_per_atom": -0.03, "structure_is_from": "OQMD"}], "energy_above_that_mixture_meV_per_atom": 4}, "structure": {"cell": {"a": 6.402, "c": 10.113}, "sites": [["Hf", "1a", 0, 0, 0], ["Hf", "2h", "1/3", "2/3", 0.2503], ["Hf", "3j", 0.4997, 0.5003, 0], ["Hf", "3k", 0.5002, 0.4998, 0.5], ["Hf", "6n", 0.833, 0.167, 0.249], ["Zr", "1b", 0, 0, 0.5]], "relaxed_in": "r²SCAN", "before_relaxation": {"source": "a guess, made by putting other elements into another crystal's structure, and relaxing or resizing it with learned potentials", "space_group": "P-6m2", "cell": {"a": 6.403, "c": 10.169}, "sites": [["Hf", "1a", 0, 0, 0], ["Hf", "2h", "1/3", "2/3", 0.2502], ["Hf", "3j", 0.4998, 0.5002, 0], ["Hf", "3k", 0.5004, 0.4996, 0.5], ["Hf", "6n", 0.8329, 0.1671, 0.2494], ["Zr", "1b", 0, 0, 0.5]]}}, "notes_on_the_results": {"notes": ["The relaxed crystal is itself among the listed phases, one built by analogy with a form of Sc₁₄HfZr.", "No lower state came from starting with parallel spins."]}, "run_times": {"relaxation_and_ground_state": ["The learned potential PET-MAD, first guess at the structure, which DFT may not use (16 atoms): 15 s on 4 vCPUs (AMD EPYC).", "r²SCAN single point, 4 runs (16 atoms): from 63 s (144 k-points, light settings) to 1.8 min (144 k-points, spin-polarised, light settings) on 4 vCPUs (Intel Xeon), summing to 5.9 min.", "r²SCAN single point (16 atoms, 847 k-points): 56 s on 16 vCPUs (Intel Xeon).", "r²SCAN relaxation (16 atoms, 144 k-points, 5 steps): 48 s on 16 vCPUs (Intel Xeon).", "r²SCAN single point with band energies (16 atoms, 144 k-points, bands at 74 k-points): 74 s on 16 vCPUs (Intel Xeon).", "r²SCAN single point with density of states (16 atoms, 75 k-points, 600-point k-mesh for the density of states): 29 s on 16 vCPUs (Intel Xeon).", "r²SCAN+SOC single point with density of states (16 atoms, 75 k-points, 600-point k-mesh for the density of states): 3.3 min on 16 vCPUs (Intel Xeon).", "Together these used 2.2 vCPU-hours."]}}